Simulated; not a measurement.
{"formula": "TiVRuAl", "space_group": "F-43m", "property": "Bader charges", "method": {"name": "r²SCAN, with Bader's analysis of the density", "program": "our DFT code", "known_error": "In our tests on over 100 crystals, our DFT code's and VASP's mean charges of an element differed by 0.01 e in the median, and by about 0.3 e at most, in perchlorates, where our DFT code's match a calculation with all the electrons."}, "notes": ["A Bader charge is not an oxidation state: in a salt it's usually smaller, and in an alloy it also counts how the atoms share the space.", "Our own script averages the atoms' charges, and gives any maximum of the density on a bond between two like atoms of a non-metal or metalloid to those atoms.", "Electrons between the atoms, as in an electride, count as an atom's unless the density has a maximum there.", "The remaining notes are on the crystal's structure and ground state.", "r²SCAN can give a metal moments that are too large, or that the real one lacks, and can choose the wrong order."], "structure": {"cell": {"a": 6.142}, "sites": [["Ti", "4a", 0, 0, 0], ["V", "4c", 0.25, 0.25, 0.25], ["Ru", "4d", 0.75, 0.75, 0.75], ["Al", "4b", 0.5, 0.5, 0.5]], "relaxed_in": "r²SCAN", "starting_structure": "a calculated one from the Alexandria database"}, "values": {"mean_charges_e": {"Ti": 1.24, "V": 0.41, "Ru": -2.72, "Al": 1.07}, "mean_basin_volumes_Å3": {"Ti": 10.0, "V": 12.9, "Ru": 25.6, "Al": 9.4}}, "ground_state": {"method": "r²SCAN", "program": "our DFT code", "energy_above_hull_meV_per_atom": 46, "magnetic_order": "ferromagnetic"}, "run_times": {"this_property": ["Our DFT code, r²SCAN single point with Bader charges (4 atoms, 16×16×16 k-mesh, spin-polarised): 56 s on 4 vCPUs (Intel Xeon)."]}}